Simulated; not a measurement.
{"step": "Ru(tmm)* → Ru* + tmm*", "abbreviations": {"tmm": "trimethylenemethane, C4H6"}, "face": "CsCl-type RuSi(110)", "about": "Part of a network of reactions for the thermal atomic layer deposition of RuSi on itself. The slab was cut from the crystal at rev-vdW-DF2's lattice (a = 2.931 Å), and is 6.3 Å thick, with its lowest 50% of atoms held and Ru and Si outermost. In rev-vdW-DF2 it had the lowest surface energy of 8 endings of 5 low-index faces that aren't polar, each in its smallest cell, at chemical potentials midway between those of the film's equilibria with its two neighbouring solids. In rev-vdW-DF2's tests of this slab with Cl, CO and an adatom, a finer k-mesh than the energies' moved an energy of adsorption by up to 0.03 eV (1.5%), a wider cell (where the site was the same) by 0.02 eV (1.1%), and more held layers by 0.04 eV (2.2%), where the percentages are of those energies' mean size. The film is taken to be this form of the crystal, though it may grow in another, or be amorphous.", "method": "Plane-wave PAW DFT in our DFT code. rev-vdW-DF2 made the structures and vibrations, from starts that learned potentials proposed, and r²SCAN+rVV10, optB88-vdW and RPBE are single points on those structures. optB88-vdW is close kin to rev-vdW-DF2, so their agreement shows little, and RPBE has no dispersion, so it binds large fragments too weakly. A star marks what is adsorbed. Each fragment is alone in its cell on a clean face, where a film that grows is crowded and rough. Energies are electronic, with no zero-point energy unless they say so. The slab is Ru32Si32, with its lowest 32 atoms held, in a cell of 0.97 nm² by 22.5 Å, with a dipole correction. Its k-mesh is 2×2 shifted for structures and 3×3 for energies, which are extrapolated from a Gaussian smearing of 0.2 eV. Each energy had a search for lower electronic states. rev-vdW-DF2's also tested for a magnet, and the other methods have spin only where it found one. Wavenumbers are with the slab held still, so by the reduced mass the stretch of a bond to one of its atoms is too low, by up to about half where that atom is much the lighter. Reactants and products are each at their lowest found, and apart, from runs that aren't among those timed here. Atoms count as bonded within 1.22 times the sum of their covalent radii plus 0.1 Å, and hollows of different stacking aren't told apart.", "search": "The learned potential PET-MAD began 64 scans, and refined the lowest, which it also tried at 24 other places. Another learned potential climbed from 32 copies of the lowest tops. DFT tried 2 of the lowest paths, and a lower one may exist. Moves between sites and conformers are taken to be faster than the step. One calculator jumped between all these structures, which is the likely cause of any warning on its trajectory's energy.", "known_errors": ["Against 15 barriers of small molecules on Ru, Rh, Ir and NiAl, derived from measurements (three are those of functionals that match molecular beams, one of them RPBE), the mean absolute error was 0.41 eV (46% of the mean size) in rev-vdW-DF2, 0.50 (55%) in r²SCAN+rVV10, 0.35 (39%) in optB88-vdW and 0.16 (18%) in RPBE. On average rev-vdW-DF2 put the 7 from the gas 0.56 eV (77%) too low, the 5 splittings on the surface 0.29 eV (31%) too low and the 3 recombinations 0.28 eV (22%) too high. In rev-vdW-DF2, 29 differences between them of over 0.2 eV (0.87 on average) were 58% off, and 86% had the right sign. So rev-vdW-DF2 missed our pass mark (0.2 eV and 25%, with differences under 50% off and 85% right in sign). RPBE met it. Trends between faces are barely tested. No measured case had a halogen, a precursor or a large ligand, or was on Mo or a silicide.", "In all 26 whole reactions that were checked against tabulated enthalpies (of metal halides, carbonyls and RuO₄), all four methods put the way from the gaseous precursor to the film too far uphill, by a mean 1.6 to 1.9 eV a molecule (47% to 57% of the mean size). Their spread doesn't show this error, and how it's shared among the steps is unknown.", "A random 162 steps were searched again on PET-MAD alone, about three times as hard and from another seed. In rev-vdW-DF2 its top was over 0.1 eV lower (about 14% of a typical barrier) in 24, and that much higher in 11. Only 10 of the lower ones were converged saddles that lead to the products, and those were at most 0.5 eV lower.", "As a test of the program alone, VASP made r²SCAN+rVV10 single points on the same structures for 1099 steps of smaller fragments without spin. Its barriers differed from our DFT code's by a mean 0.004 eV (0.6% of their mean size), and by at most 0.03."], "outcome": "The top is a saddle that was converged on DFT's forces, with a negative curvature along its mode. DFT relaxations from its two sides gave the structures before and after it. Those could stop at 0.05 eV/Å, so either may be a shelf and no true minimum.", "top_above_the_reactants_eV": {"r²SCAN+rVV10": 1.97, "optB88-vdW": 1.75, "RPBE": 2.05}, "reaction_energy_eV": {"rev-vdW-DF2": 0.86, "r²SCAN+rVV10": 0.77, "optB88-vdW": 0.77, "RPBE": 0.89, "range": "0.12 eV, 15% of their mean size (0.09 eV without RPBE)", "signs": "agree"}, "rates": {"about": "By transition-state theory, at kT/h over the highest in free energy of the top and the two sides, with no tunnelling, diffusion or count of equivalent paths. Where two fragments meet, a constant is per site, and is to be multiplied by both coverages. The adsorbate's atoms vibrate harmonically on a rigid slab, with imaginary modes and those under 50 cm⁻¹ raised to that, which understates the entropy of what is loosely bound.", "°C": [200, 300, 400], "forward": {"rev-vdW-DF2_zero_point_change_to_the_top_eV": -0.06, "rev-vdW-DF2_prefactor_over_the_top_at_300_°C_per_s": "3.4e+12", "log10_rate_constant_per_s": {"rev-vdW-DF2": [-6.3, -3.0, -0.7], "r²SCAN+rVV10": [-7.9, -4.3, -1.7], "optB88-vdW": [-5.5, -2.3, -0.1], "RPBE": [-8.7, -5.0, -2.3], "range": [3.2, 2.7, 2.2], "range_without_RPBE": [2.4, 2.0, 1.6]}}, "backward": {"rev-vdW-DF2_zero_point_change_to_the_top_eV": -0.06, "rev-vdW-DF2_prefactor_over_the_top_at_300_°C_per_s": "3.0e+12", "log10_rate_constant_per_s": {"rev-vdW-DF2": [2.7, 4.5, 5.7], "r²SCAN+rVV10": [0.3, 2.4, 4.0], "optB88-vdW": [2.6, 4.4, 5.6], "RPBE": [0.7, 2.8, 4.2], "range": [2.4, 2.1, 1.7], "range_without_RPBE": [2.4, 2.1, 1.7]}}}, "in_rev-vdW-DF2": {"apart": {"Ru(tmm)*": "Ru to 2 Ru and 2 Si; C to 1 Ru", "Ru*": "Ru to 2 Ru and 2 Si", "tmm*": "C to 1 Ru (×2); C to 1 Si"}, "along_the_path": {"before": {"eV_against_the_top_on_the_structures_mesh": -1.29, "parting_Ru1–C6_Å": 2.15, "bonded": "Ru to 2 Ru and 2 Si; C to 1 Ru; C to 1 Si"}, "top": {"eV_against_the_top_on_the_structures_mesh": 0.0, "parting_Ru1–C6_Å": 2.92, "bonded": "Ru to 2 Ru and 2 Si; C to 1 Si (×2); C to 1 Ru (×2)"}, "after": {"eV_against_the_top_on_the_structures_mesh": -0.48, "parting_Ru1–C6_Å": 3.65, "bonded": "Ru to 2 Ru and 2 Si; C to 1 Si (×2); C to 1 Ru"}}, "at_the_top": {"bonds_to_the_slab_Å": {"Ru1–Si(s)": [2.25, 2.26], "Ru1–Ru(s)": [2.44, 2.84], "C2–Si(s)": [2.35], "C5–Ru(s)": [2.32], "C6–Ru(s)": [2.32], "C9–Si(s)": [1.96]}, "own_bonds_Å": {"C2–C5": 1.45, "C5–C6": 1.42, "C5–C9": 1.5}, "bader_charge_e": -1.53, "bader_charges_e": {"Ru1": -0.71, "C2": -0.26, "C5": -0.06, "C6": -0.14, "C9": -0.55}, "work_function_eV": {"clean": 5.14, "with_it": 4.18}, "d_band_centre_of_the_bonded_atoms_when_clean_eV": -1.33, "largest_move_of_a_slab_atom_Å": 0.6, "wavenumbers_cm-1": "73i 116 128 139 168 194 205 256 399 414 426 592 626 678 732 800 873 908 982 1009 1034 1040 1270 1307 1386 1401 1420 2835 2923 2960 3023 3045 3082"}}, "run_times": ["a search for a fragment's poses with the learned potential PET-MAD (75 atoms): 384 s on 16 vCPUs (AMD EPYC).", "a search for a step's saddles with the learned potential PET-MAD (75 atoms): 1,225 s on 16 vCPUs (AMD EPYC).", "rev-vdW-DF2 search for a saddle and its ends in our DFT code, with the learned potential PET-MAD choosing the steps, 2 runs (75 atoms): 558 to 772 s each on 16 vCPUs (AMD EPYC).", "rev-vdW-DF2 relaxation of a slab in our DFT code (64 atoms): 22 s on 16 vCPUs (AMD EPYC).", "rev-vdW-DF2 single point on a slab in our DFT code, with a search for lower electronic states, 3 runs (64 to 75 atoms): 13 to 694 s each on 16 vCPUs (AMD EPYC, Intel Xeon).", "r²SCAN+rVV10 single point on a slab in our DFT code, with a search for lower electronic states, 2 runs (64 to 75 atoms): 57 to 106 s each on 16 vCPUs (AMD EPYC).", "optB88-vdW single point on a slab in our DFT code, with a search for lower electronic states, 2 runs (64 to 75 atoms): 25 to 48 s each on 16 vCPUs (AMD EPYC, Intel Xeon).", "RPBE single point on a slab in our DFT code, with a search for lower electronic states, 2 runs (64 to 75 atoms): 15 to 34 s each on 16 vCPUs (AMD EPYC).", "searches for saddles and their ends with a learned potential, and not DFT (75 atoms): 16 s on one shared H100.", "rev-vdW-DF2 force constants of an adsorbate by finite differences in our DFT code, 2 runs (75 atoms): 746 to 1,115 s each on 16 vCPUs (Intel Xeon)."]}